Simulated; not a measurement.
{"formula": "Ba2ZnMoO6", "space_group": "Fm-3m", "property": "point defect", "of": {"defect": "N on O's site"}, "method": {"name": "r²SCAN supercell at one k-point, searched from several starting structures in PBEsol, relaxed in VASP, given its energies by single points in our DFT code, corrected for its size, and set against HSE06's band edges", "program": "VASP 6.6.1 for the supercells' structures, with our DFT code for their energies, our DFT code for the band edges and the permittivity, and pydefect 0.10.1 for the correction", "known_error": "Twenty-four acceptors' levels were 0.26 eV from measured ones on average, and mostly too deep; formation energies were 0.5 eV off for Schottky and Frenkel pairs, nearly all in halides, and a like calculation of neutral oxygen vacancies was 0.8 eV off. All those tests but the oxygen vacancies' had VASP's energies for the supercells, and not our DFT code's. The cells weren't relaxed again in our DFT code, which would usually change the energies only slightly. A capture's relaxation and emission peak are more sensitive to that."}, "notes": ["No charge more positive than +3 was calculated, though it may reach one, so a level may be missing, and the formation energy too high. Only the nearest neighbours are listed, so longer bonds may be left out. In such a compound of Mo, HSE06's gap may be too wide as well as too narrow, and the levels' depths err with it. The edges' error also passes into the formation energies of charged states, and of those with a shallow or localised carrier.", "The remaining notes are on the crystal's structure and ground state.", "The gap in r²SCAN is typically 20 to 30% too narrow, by our tests."], "caution": "Some of these results are doubtful; see the notes after them.", "structure": {"cell": {"a": 8.111}, "sites": [["Ba", "8c", 0.25, 0.25, 0.25], ["Zn", "4a", 0, 0, 0], ["Mo", "4b", 0.5, 0.5, 0.5], ["O", "24e", 0.2626, 0, 0]], "relaxed_in": "r²SCAN", "starting_structure": "a calculated one from the Materials Cloud three-dimensional crystals database, as copied in the data set Massive Atomic Diversity"}, "values": {"host_band_gap_eV": 3.62, "stable_charges": null, "transition_levels": [{"charges": "+3/+2", "above_valence_band_eV": 1.3, "below_conduction_band_eV": 2.32}, {"charges": "+2/+1", "above_valence_band_eV": null, "below_conduction_band_eV": null}, {"charges": "+1/-1", "above_valence_band_eV": null, "below_conduction_band_eV": null}], "formation_energy_with_fermi_level_at_valence_band_top_eV": {"+3": -2.03, "+2": -0.73, "+1": null, "0": 2.74, "-1": 4.16}, "formation_energy_with_fermi_level_in_mid_gap_eV": null, "growth_for_these_energies": {"favours_the_defect": "most", "chemical_potentials_from_elements_at_0_K_eV": {"N": -1.03, "O": -3.31}, "in_equilibrium_with": ["N₂ gas at 1000 K and 1 bar", "solid Ba₂MoO₅ (structure by analogy)", "solid BaZn₁₃ from the Materials Project", "solid BaMoO₄ from the Materials Project"]}, "unpaired_electrons": {"+3": 0, "+2": 1, "+1": 0, "-1": 0}, "capture_of_a_carrier": {"charge_before": 0, "captures": "electron", "zero_phonon_line_eV": 2.2, "relaxation_energy_eV": 1.33, "mean_phonon_energy_meV": 54, "huang_rhys_factor": 24.9, "classical_barrier_to_nonradiative_capture_eV": 0.14, "emission_peak_if_radiative_eV": 0.87, "emission_width_at_300_K_eV": 0.71}}, "ground_state": {"method": "r²SCAN", "program": "our DFT code", "energy_above_hull_meV_per_atom": 0, "magnetic_order": "none"}, "notes_on_the_results": {"notes": ["Charges from +3 to −1 were calculated, in a supercell of 60 atoms whose images lie 9.9 Å apart. There, at one mean-value k-point, away from Γ, VASP relaxed 18 defect structures with PBEsol, and then, with r²SCAN, the best at each charge that the defect held. A relaxation stops, often at its first step in the second functional, once it is predicted to gain under 4 meV more in the first or 8 meV in the second, and that gain is counted. One that runs out of steps may have up to 50 meV left. The size correction (after Kumagai and Oba) uses a static permittivity of 39.", "Aligned by the mean electrostatic potential, HSE06's valence-band top lies 0.79 eV below r²SCAN's, and its conduction-band bottom 0.24 eV above r²SCAN's, whose gap is 2.59 eV with the supercell's settings. Unless it is said below, a deep level stays put while those edges move, so its depth changes by that edge's shift.", "The formation energies and levels are from single points in our DFT code with r²SCAN, at the same k-point, on the structures that VASP relaxed: the perfect cell's and the defect's at charges of +3, +2, +1, 0 and −1, and also as the trapped hole distorts it. The elements' energies are our DFT code's too, as the chemical potentials are. The structures, the spins, the orbitals that decide which states count and the relaxation that follows a capture are VASP's. So are r²SCAN's own gap and band edges above, and the energy by which the perfect crystal traps a carrier, which therefore compares only roughly with the energies here.", "At a charge of −1, it has 1 Mo at 1.77 Å and 1 Zn at 2.07 Å, where O had 1 Mo at 1.93 Å and 1 Zn at 2.13 Å. At a charge of +2, with one unpaired electron and 60% of the atoms' spin on one N, it has 1 O at 1.35 Å and 1 Zn at 2.09 Å, where O had 1 Mo at 1.93 Å and 1 Zn at 2.13 Å (of which 1 Mo is now 2.19 Å away), and one O atom has moved 1.6 Å towards the defect's site. At a charge of +3, it has 2 O at 1.37 to 1.56 Å and 1 Mo at 1.95 Å, where O had 1 Mo at 1.93 Å and 1 Zn at 2.13 Å (of which 1 Zn is now 3.51 Å away), and lies 1.6 Å off the site.", "At a charge of +1 it or the atoms near it can rearrange, but the best such structure that was found misses being stable by 0.32 eV where it comes nearest: it has 1 O at 1.54 Å, 1 Mo at 1.94 Å and 1 Zn at 2.22 Å, where O had 1 Mo at 1.93 Å and 1 Zn at 2.13 Å, and lies 0.3 Å off the site, and one O atom has moved 1.0 Å towards the defect's site.", "At a charge of 0 the defect can capture an electron from the conduction-band bottom, which frees 2.20 eV. The atoms then move, by 2.8 amu^½ Å in mass-weighted distance, and give 1.33 eV to phonons, so the emission peaks at 0.87 eV. Of that relaxation, 0.35 eV is the correction for the cell's size, mostly for the ions' polarisation beyond it. The motion and its forces are only those within the cell. By the forces that set off that motion, the phonons' mean energy is 54 meV, and so the Huang–Rhys factor is 25. That makes the band 0.63 eV wide at half its height in the cold, and 0.71 eV at 300 K. The two states' parabolas cross 0.14 eV up, which is the classical barrier to capture without light. Any error in HSE06's gap passes into these energies. This capture is at the level (0/−1), 1.42 eV above the valence-band top and 2.20 eV below the conduction-band bottom. That isn't among the levels above, since the state at a charge of 0 misses being stable by 0.21 eV where it comes nearest. In that state, with one unpaired electron and 58% of the atoms' spin on one N, it has 1 Mo at 1.96 Å and 1 Zn at 2.07 Å, where O had 1 Mo at 1.93 Å and 1 Zn at 2.13 Å. Stiff modes rule the phonons' mean energy, so the Huang–Rhys factor is a lower bound. The electron is taken from its band's edge, though by this method it first traps itself in this crystal, by 0.36 eV, which would lower the zero-phonon line by as much. In our tests in GaN, this method's emission peaks were 0.15 to 0.9 eV too low.", "The closed shell at a charge of +1 came out unstable beside a stable open one, from whose structure it wasn't started. So a lower form or spin of it may have been missed, and its energy and levels aren't settled. That charge may be the lowest in mid-gap, so the energy there isn't settled.", "These numbers aren't settled, and are only for information. The charges that came out stable are +3, +2 and −1. With the Fermi level at the valence-band top, the formation energy came out at 1.22 eV at a charge of +1. Counted from the valence-band top, the runs put the level (+2/−1) at 1.63 eV. In mid-gap the formation energy came out at 2.34 eV.", "N₂ and O₂ are taken as no richer than at 1000 K and 1 bar, and all else is at 0 K. With the Fermi level less than 0.68 eV above the valence-band top its energy is below zero, so it would form until it had pushed the Fermi level back."]}, "run_times": {"this_property": ["Our DFT code, r²SCAN single point, 8 runs: from 4 s (10 atoms, 4×4×4 k-mesh) to 38 s (60 atoms, 1 k-point, spin-polarised) on 4 vCPUs (Intel Xeon), summing to 2.7 min.", "Our DFT code, HSE06 single point with band energies (10 atoms, 4×4×4 k-mesh, bands at 2 k-points): 24 s on 16 vCPUs (AMD EPYC).", "Our DFT code, r²SCAN single point with band energies, 2 runs (10 atoms, 5×5×5 k-mesh): 4 s (bands at 4 k-points) and 5 s (bands at 16 k-points) on 4 vCPUs.", "Our DFT code, r²SCAN DFPT Γ-point phonons, permittivity and Born charges with their ground state (10 atoms, 5×5×5 k-mesh, further k-points of its own for the field's response): 19 s on 16 vCPUs (AMD EPYC).", "pydefect, finite-size charge corrections, 30 runs: 1 to 3 s each on 4 vCPUs, summing to 61 s.", "Its runs, timed or not, include those on the perfect crystal, and any on an element, but not those behind its hull of competing phases."]}}